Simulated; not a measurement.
{"formula": "PdO", "space_group": "P4_2/mmc", "property": "relaxed structure and formation energy", "method": {"name": "r²SCAN", "program": "dft", "known_error": "On oxides and halides in our tests, it missed measured formation enthalpies by 0.07 eV per atom and volumes by 1% on average."}, "notes": ["A learned potential took the relaxation's first steps, and DFT finished it. No distortion of lower symmetry was looked for, except any that an order of spins or orbitals brings, so the crystal may be unstable against one.", "The hull is built from a list of measured and predicted phases of these elements, in the same method. Most of those were relaxed by a learned potential and then loosely by DFT, which in a few left the potential's cell as it was.", "In our tests the cohesive energies of 22 transition metals missed by 0.4 eV per atom on average, and a compound carries its elements' errors in proportion.", "The states at the Fermi level are averaged over about 0.1 eV."], "caution": "Some of these results are doubtful; see the notes after them.", "values": {"formation_energy_eV_per_atom": -0.586, "energy_above_hull_meV_per_atom": 0, "cohesive_energy_eV_per_atom": 4.06, "band_gap_eV": 0.0, "states_at_fermi_level_per_eV_per_atom": 0.19, "unenhanced_sommerfeld_coefficient_mJ_per_K2_per_mol_of_atoms": 0.44, "density_g_per_cm3": 8.13, "volume_Å3_per_atom": 12.51, "magnetic_order": "none", "dimensions_of_bonding": 3, "is_polar": false, "nearest_neighbours_Å": {"Pd–O": 2.03}, "neighbours": {"Pd": "4 O at 2.03 Å and 4 Pd at 3.05 Å [PdO₄ square, angles 83 to 97°]", "O": "4 Pd at 2.03 Å"}, "lowest_mixture_of_other_formulas": [{"formula": "Pd7O8", "space_group": "Pm-3", "share_of_atoms": 0.938, "formation_energy_eV_per_atom": -0.488, "structure_is_from": "the Materials Project"}, {"formula": "Pd", "share_of_atoms": 0.062}], "energy_above_that_mixture_meV_per_atom": -128}, "measured": ["Measured at an unlisted temperature: a = 3.030 Å and c = 5.330 Å (Waser et al., Acta Crystallographica, 1953; COD 1009031). The relaxed volume is 2.3% larger.", "The measured enthalpy of formation is −0.599 eV per atom, at room temperature, taken here to be of the form with space group P4_2/mmc (quoted by Friedrich et al., arXiv:1811.08952, 2018).", "The measured standard entropy is 19.79 J/(K·mol of atoms), at 298 K, by adiabatic calorimetry (assessed by Polotnyanko, 2009).", "A measured enthalpy of formation is usually for about 298 K, and from the elements in their standard states. It includes zero-point motion and the heat that the compound and its elements take up from 0 K, which a calculated formation energy leaves out.", "Measured: band gap 1.0 eV.", "Measured: cohesive energy 741 kJ/mol (heats of formation).", "Measured: cohesive energy 741 kJ/mol, or 3.84 eV per atom (heats of formation).", "Measured: density 8.3 g/cm³.", "Measured: density 8.3 g/cm³ (tetragonal, 298 K).", "Measured: formation enthalpy -112 kJ/mol.", "Measured: formation enthalpy -120 kJ/mol.", "Measured: formation enthalpy -119 kJ/mol (tetragonal).", "Measured: optical gap 0.8 eV (298 K, Kramers-Kronig analysis).", "Measured: volume 12.23 Å³/atom (diffraction)."], "structure": {"cell": {"a": 3.054, "c": 5.365}, "sites": [["Pd", "2c", 0, 0.5, 0], ["O", "2e", 0, 0, 0.25]], "relaxed_in": "r²SCAN", "before_relaxation": {"source": "a measured one from the Crystallography Open Database", "space_group": "P4_2/mmc", "cell": {"a": 3.03, "c": 5.33}, "sites": [["Pd", "2c", 0, 0.5, 0], ["O", "2e", 0, 0, 0.25]]}}, "notes_on_the_results": {"notes": ["The formation energy is relative to fcc Pd (ferromagnetic in r²SCAN, unlike the real metal; the moments lower it by about 10 meV per atom) and O₂ molecules.", "Learned potentials relaxed some other structures of this formula and put them higher, and DFT didn't calculate them. The nearest is in space group Fm-3m, and is estimated to lie about 500 meV per atom higher.", "The relaxed crystal is itself among the listed phases, one from the Materials Project, and the Materials Project or the COD lists a sample in its space group.", "No lower state came from starting with parallel or opposed spins.", "It has no gap, as the valence and conduction bands overlap, by at least 0.35 eV.", "Its bands, in r²SCAN, touch or overlap only slightly, and that functional can close a real gap."]}, "run_times": {"relaxation_and_ground_state": ["r²SCAN single point, 8 runs: from 2 s (4 atoms, 384 k-points, spin-polarised, light settings) to 45 s (16 atoms, 96 k-points, spin-polarised, light settings) on 4 vCPUs, summing to 89 s.", "r²SCAN relaxation (4 atoms, 720 k-points, 4 steps): 11 s on 4 vCPUs (AMD EPYC).", "r²SCAN relaxation (4 atoms, 4,096 k-points, 4 steps): 14 s on 16 vCPUs (Intel Xeon).", "r²SCAN single point with band energies, 3 runs (4 atoms, 810 k-points): from 2 s (bands at 14 k-points) to 6 s (bands at 364 k-points) on 4 vCPUs (AMD EPYC), summing to 11 s.", "r²SCAN single point with band energies (4 atoms, 810 k-points, bands at 1,197 k-points): 7 s on 16 vCPUs (Intel Xeon).", "Together these used 13 vCPU-minutes."]}}